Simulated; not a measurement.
{"guest": "Cu", "face": "NbSi₂(10-12)", "about": "Cu in place of Si, from the face inwards. That bears on whether it gathers at the face of a growing film of NbSi2, or is buried in it. The face was cut from the crystal with a = 4.81, c = 6.61 Å, with Si outermost.", "method": "Plane-wave PAW DFT in VASP 6.6.1, with its usual datasets at 450 eV. rev-vdW-DF2 made the structures, from the proposals of the learned potential PET-MAD. RPBE, BEEF-vdW and r²SCAN+rVV10 are single points on those, with all lengths scaled to each one's own lattice. The face is an ideal one, in a small cell with no other defect, and energies are electronic unless they say otherwise. The slab is Nb24Si52, 10.2 Å thick with its lowest 24 atoms held, in a cell of 1.02 nm² by 23.9 Å. Its k-mesh is 2×2 shifted for structures and 4×3 shifted for energies, which are extrapolated from a Gaussian smearing of 0.2 eV, and have a dipole correction. The slab's runs have no spin, and each state was tested for a magnet from one start in rev-vdW-DF2. As the clean slab relaxed, an atom moved by 0.39 Å from the ideal cut. Against rev-vdW-DF2's, lengths are +0.5% in RPBE, +0.0% in BEEF-vdW, -0.4% in r²SCAN+rVV10. The guest is counted from solid Cu, and the atom that it replaces from solid Si, which needn't be in equilibrium with this compound.", "search": "One Si atom was replaced in each of 4 of its planes. At each site, PET-MAD relaxed 32 starts up to 1.5 Å off the site, and DFT the lowest one or two that stayed within 2.4 Å of it and left the other atoms on theirs. Any structure in which whole planes of the film had slid was set aside, even if lower, since these values are for the unfaulted film. The guest may be lower between the atoms, on top of the face, or where a neighbour has filled the site, none of which is sought here, and nor is any barrier.", "known_errors": ["Our check against measurements, mostly quoted ones, had only lone atoms in pure metals, with no halogen and only two on a lattice site. It added the interstitials' zero-point energies. For the deepest H's energy against the enthalpy of solution in the bulk, in 14 cases (H), rev-vdW-DF2 was off by a mean 0.11 eV (24% of their mean size), and by 21% in the changes between them, which met our mark. The first figure is 42% in RPBE, 52% in BEEF-vdW and 23% in r²SCAN+rVV10. For the face's state against the deepest, beside the enthalpy of segregation, in 15 cases (C, S, Si and H), rev-vdW-DF2 was off by a mean 0.29 eV (23% of their mean size), and by 56% in the changes between them, which missed our mark. The first figure is 25% in RPBE, 25% in BEEF-vdW and 30% in r²SCAN+rVV10. Those on a lattice site were off by 0.70 eV (50%) and 0.75 eV (79%), against measurements that we had marked beforehand as weak.", "In random samples, the differences between a case's states and tops moved by a mean 0.01 eV (1% of their mean size) and at most 0.10 eV, in 174 cases, with two more k-points each way in rev-vdW-DF2. Lone atoms' formation energies then moved by a mean 0.01 eV (1% of their mean size) and at most 0.14 eV, in 171 cases. The Bader charges' grid wasn't tested.", "Our DFT code, a second code with its own datasets, differed on the energies between states and tops by a mean 0.02 eV (1% of their mean size) and at most 0.14 eV, in 122 cases, and in r²SCAN+rVV10 by a mean 0.02 eV (1% of their mean size) and at most 0.15 eV, in 122 cases. It didn't repeat the formation energies.", "On lattice sites, a larger slab moved those differences in rev-vdW-DF2 by a mean 0.11 eV (13% of their mean size) and at most 0.53 eV, in 18 cases, and the formation energies by a mean 0.09 eV (5% of their mean size) and at most 0.59 eV, in 20 cases.", "Between the atoms, a larger slab moved those differences in rev-vdW-DF2 by a mean 0.08 eV (4% of their mean size) and at most 0.37 eV, in 9 cases, and the formation energies by a mean 0.05 eV (4% of their mean size) and at most 0.20 eV, in 9 cases.", "With three times the starts, on the same potential, 1 of 119 states and 1 of 15 tops were new or over 0.05 eV lower."], "sites": [{"site_under_the_outermost_atoms_Å": 0.0, "the_guest_lies": "in the site", "formation_energy_eV": {"rev-vdW-DF2": 1.65, "RPBE": 1.55, "BEEF-vdW": 1.52, "r²SCAN+rVV10": 1.9, "range": "0.38 eV, 23% of their mean size", "signs": "agree"}, "energy_over_that_at_4.1_Å_eV": {"rev-vdW-DF2": 0.15, "RPBE": 0.07, "BEEF-vdW": -0.03, "r²SCAN+rVV10": 0.3, "range": "0.33 eV, 240% of their mean size", "signs": "too near zero to tell"}, "in_rev-vdW-DF2": {"move_off_the_site_Å": 0.15, "height_over_the_clean_face's_outermost_atoms_Å": 0.07, "nearest_neighbours_Å": {"Si": [2.55, 2.6], "Nb": [2.64, 2.68, 2.81]}, "bader_charge_e": -0.31, "largest_move_of_a_film_atom_Å": 0.09, "it_and_its_neighbours_Å": "Cu 0.00 0.00 0.07; Si -0.10 2.08 -1.41; Si -1.31 -1.00 -1.94; Nb 1.10 -2.04 -1.18; Nb 2.36 0.98 -0.75; Nb -2.51 0.97 -0.76"}}, {"site_under_the_outermost_atoms_Å": 0.4, "the_guest_lies": "in the site", "formation_energy_eV": {"rev-vdW-DF2": 1.3, "RPBE": 1.19, "BEEF-vdW": 1.18, "r²SCAN+rVV10": 1.47, "range": "0.29 eV, 23% of their mean size", "signs": "agree"}, "energy_over_that_at_4.1_Å_eV": {"rev-vdW-DF2": -0.19, "RPBE": -0.29, "BEEF-vdW": -0.37, "r²SCAN+rVV10": -0.12, "range": "0.25 eV, 103% of their mean size", "signs": "agree"}, "in_rev-vdW-DF2": {"move_off_the_site_Å": 0.14, "height_over_the_clean_face's_outermost_atoms_Å": -0.33, "nearest_neighbours_Å": {"Si": [2.5, 2.55], "Nb": [2.67, 2.74, 2.87]}, "bader_charge_e": -0.29, "largest_move_of_a_film_atom_Å": 0.07, "it_and_its_neighbours_Å": "Cu 0.00 0.00 -0.33; Si 1.23 -0.91 -2.30; Si 0.07 2.01 -1.89; Nb -1.20 -2.02 -1.59; Nb -2.37 1.06 -1.21; Nb 2.51 1.05 -1.21"}}, {"site_under_the_outermost_atoms_Å": 1.9, "the_guest_lies": "in the site", "formation_energy_eV": {"rev-vdW-DF2": 1.51, "RPBE": 1.5, "BEEF-vdW": 1.57, "r²SCAN+rVV10": 1.59, "range": "0.09 eV, 6% of their mean size", "signs": "agree"}, "energy_over_that_at_4.1_Å_eV": {"rev-vdW-DF2": 0.02, "RPBE": 0.02, "BEEF-vdW": 0.02, "r²SCAN+rVV10": -0.01, "range": "0.03 eV, of values near zero", "signs": "too near zero to tell"}, "in_rev-vdW-DF2": {"move_off_the_site_Å": 0.17, "height_over_the_clean_face's_outermost_atoms_Å": -2.03, "nearest_neighbours_Å": {"Si": [2.41, 2.45, 2.51, 2.68, 2.69], "Nb": [2.65, 2.66, 2.79, 2.8, 2.83]}, "bader_charge_e": -0.4, "largest_move_of_a_film_atom_Å": 0.27, "it_and_its_neighbours_Å": "Cu 0.00 0.00 -2.03; Si 0.04 -1.93 -0.58; Si 1.11 0.91 -0.05; Si -1.12 -1.90 -3.24; Nb -1.22 1.91 -0.67; Nb 1.26 -0.89 -4.19; Si -2.31 1.08 -2.86; Si 2.32 1.09 -2.86; Nb -2.43 -1.07 -1.18; Nb 0.03 2.22 -3.74; Nb 2.47 -1.08 -1.19"}}, {"site_under_the_outermost_atoms_Å": 4.1, "the_guest_lies": "in the site", "formation_energy_eV": {"rev-vdW-DF2": 1.5, "RPBE": 1.48, "BEEF-vdW": 1.55, "r²SCAN+rVV10": 1.6, "range": "0.12 eV, 8% of their mean size", "signs": "agree"}, "in_rev-vdW-DF2": {"move_off_the_site_Å": 0.07, "height_over_the_clean_face's_outermost_atoms_Å": -4.08, "nearest_neighbours_Å": {"Si": [2.48, 2.55, 2.6, 2.62, 2.71], "Nb": [2.67, 2.72, 2.81, 2.82, 2.85]}, "bader_charge_e": -0.32, "largest_move_of_a_film_atom_Å": 0.18, "it_and_its_neighbours_Å": "Cu 0.00 0.00 -4.08; Si 0.05 2.34 -3.27; Si 1.16 -1.82 -5.44; Si -0.04 -2.10 -2.54; Si 2.26 1.00 -4.94; Nb -0.03 0.27 -1.42; Si -2.37 1.01 -4.93; Nb -1.23 -0.87 -6.34; Nb 2.43 -1.14 -3.27; Nb 0.00 2.17 -5.88; Nb -2.48 -1.14 -3.26"}}], "doubts": ["Some of these results are doubtful; see the notes after them."], "notes_on_the_results": {"doubts": ["The state at 0.0 Å isn't the lowest that was found. A structure with the guest over 2.4 Å from the site lies 0.37 eV lower, in rev-vdW-DF2 on the structures' mesh, and such structures weren't sought for themselves."]}, "run_times": ["a search with the learned potential PET-MAD, 5 runs (76 atoms): 45 to 97 s each on 16 vCPUs (AMD EPYC, Intel Xeon).", "rev-vdW-DF2 single point on a slab in our DFT code, 5 runs (76 atoms): 26 to 105 s each on 16 vCPUs (AMD EPYC, Intel Xeon).", "r²SCAN+rVV10 single point on a slab in our DFT code, 5 runs (76 atoms): 77 to 148 s each on 16 vCPUs (AMD EPYC, Intel Xeon)."]}